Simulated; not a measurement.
{"series": "Ions by the loss of Et from MMeEt, in the gas", "what_changes": "the central atom, M", "about": "These values are gathered from the members' own records, and the series may have further members that aren't given here. A pair of members is compared in the methods that have both. The methods disagree on it if two put it in opposite orders, each by more than any stated margin, and it's otherwise too close to tell if one is within that margin. Signs are counted likewise. A percentage is null where the mean size is within the margin. Agreement between methods doesn't show that they're right.", "quantities": [{"quantity": "the threshold at 0 K of dissociative attachment, with the electron on what is lost, in eV", "methods_and_checks": ["A threshold is the least energy that an electron has to bring for the parts at rest, with no barrier or resonance calculated, and a negative one means that the step gives out energy. Single points in PySCF, in a triple-zeta basis with diffuse functions (quadruple zeta for CCSD(T)), on ωB97X-D3(BJ) structures, with a shared spin–orbit shift and, unless the value is vertical, zero-point energy. A member may never have been made. Each ion has the lowest form that any start reached. Other isomers weren't searched for, and may lie lower. Thresholds of attachment aren't checked against measurements."], "members": [{"member": "e⁻ + ZnMeEt → ZnMe + C2H5⁻", "ωB97M-V": 3.13, "PBE0-D3(BJ)": 3.13, "r²SCAN-D4": 3.08, "B2GP-PLYP-D3(BJ)": 3.16, "CCSD(T)": 3.23}, {"member": "e⁻ + BMeEt → BMe + C2H5⁻", "ωB97M-V": 3.2, "PBE0-D3(BJ)": 3.66, "r²SCAN-D4": 3.68, "B2GP-PLYP-D3(BJ)": 3.43, "CCSD(T)": 3.14}, {"member": "e⁻ + AlMeEt → AlMe + C2H5⁻", "ωB97M-V": 1.76, "PBE0-D3(BJ)": 2.1, "r²SCAN-D4": 2.17, "B2GP-PLYP-D3(BJ)": 1.97, "CCSD(T)": 1.81}, {"member": "e⁻ + GaMeEt → GaMe + C2H5⁻", "ωB97M-V": 1.4, "PBE0-D3(BJ)": 1.62, "r²SCAN-D4": 1.64, "B2GP-PLYP-D3(BJ)": 1.54, "CCSD(T)": 1.41}, {"member": "e⁻ + InMeEt → InMe + C2H5⁻", "ωB97M-V": 1.13, "PBE0-D3(BJ)": 1.27, "r²SCAN-D4": 1.28, "B2GP-PLYP-D3(BJ)": 1.16, "CCSD(T)": 1.07}, {"member": "e⁻ + SiMeEt → SiMe + C2H5⁻", "ωB97M-V": 3.29, "PBE0-D3(BJ)": 3.25, "r²SCAN-D4": 3.15, "B2GP-PLYP-D3(BJ)": 3.25, "CCSD(T)": 3.21}, {"member": "e⁻ + GeMeEt → GeMe + C2H5⁻", "ωB97M-V": 2.79, "PBE0-D3(BJ)": 2.87, "r²SCAN-D4": 2.78, "B2GP-PLYP-D3(BJ)": 2.88, "CCSD(T)": 2.82}, {"member": "e⁻ + SnMeEt → SnMe + C2H5⁻", "ωB97M-V": 2.4, "PBE0-D3(BJ)": 2.47, "r²SCAN-D4": 2.37, "B2GP-PLYP-D3(BJ)": 2.49, "CCSD(T)": 2.42}], "agreement": {"margin": 0.05, "all methods": {"on_each_member's_sign": {"agree": 8, "disagree": 0}, "on_each_pair's_order": {"agree": 25, "disagree": 2, "too_close_to_tell": 1}}, "PBE0-D3(BJ) against ωB97M-V": {"on_each_member's_sign": {"agree": 8, "disagree": 0}, "on_each_pair's_order": {"agree": 27, "disagree": 1}, "mean_difference": 0.159, "mean_absolute_difference_as_percent_of_the_mean_size": 7.1, "mean_absolute_difference_in_changes_between_members_as_percent_of_their_mean_size": 20.0}, "r²SCAN-D4 against ωB97M-V": {"on_each_member's_sign": {"agree": 8, "disagree": 0}, "on_each_pair's_order": {"agree": 27, "disagree": 1}, "mean_difference": 0.131, "mean_absolute_difference_as_percent_of_the_mean_size": 7.9, "mean_absolute_difference_in_changes_between_members_as_percent_of_their_mean_size": 26.6}, "B2GP-PLYP-D3(BJ) against ωB97M-V": {"on_each_member's_sign": {"agree": 8, "disagree": 0}, "on_each_pair's_order": {"agree": 27, "disagree": 1}, "mean_difference": 0.0975, "mean_absolute_difference_as_percent_of_the_mean_size": 4.5, "mean_absolute_difference_in_changes_between_members_as_percent_of_their_mean_size": 10.9}, "CCSD(T) against ωB97M-V": {"on_each_member's_sign": {"agree": 8, "disagree": 0}, "on_each_pair's_order": {"agree": 26, "disagree": 1, "too_close_to_tell": 1}, "mean_difference": 0.00125, "mean_absolute_difference_as_percent_of_the_mean_size": 2.1, "mean_absolute_difference_in_changes_between_members_as_percent_of_their_mean_size": 7.3}}}, {"quantity": "the threshold at 0 K of dissociative ionisation, in eV", "methods_and_checks": ["A threshold is the least energy that an electron has to bring for the parts at rest, with no barrier or resonance calculated, and a negative one means that the step gives out energy. Single points in PySCF, in a triple-zeta basis with diffuse functions (quadruple zeta for CCSD(T)), on ωB97X-D3(BJ) structures, with a shared spin–orbit shift and, unless the value is vertical, zero-point energy. A member may never have been made. Each ion has the lowest form that any start reached. Other isomers weren't searched for, and may lie lower. The check that follows covers only the members that are marked as within it. On 16 measured thresholds of dissociative ionisation (of halomethanes, three hydrides and three carbonyls), ωB97M-V is off by a mean of 0.25 eV (2.1%), which passes the limit of 3% that was set beforehand, as do its trends."], "members": [{"member": "e⁻ + ZnMeEt → ZnMe⁺ + C2H5 + 2 e⁻", "ωB97M-V": 10.14, "PBE0-D3(BJ)": 10.04, "r²SCAN-D4": 10.08, "B2GP-PLYP-D3(BJ)": 10.05, "CCSD(T)": 10.24}, {"member": "e⁻ + BMeEt → BMe⁺ + C2H5 + 2 e⁻", "ωB97M-V": 11.75, "PBE0-D3(BJ)": 11.8, "r²SCAN-D4": 11.6, "B2GP-PLYP-D3(BJ)": 11.69, "CCSD(T)": 11.78}, {"member": "e⁻ + AlMeEt → AlMe⁺ + C2H5 + 2 e⁻", "ωB97M-V": 9.25, "PBE0-D3(BJ)": 9.36, "r²SCAN-D4": 9.28, "B2GP-PLYP-D3(BJ)": 9.3, "CCSD(T)": 9.44}, {"member": "e⁻ + GaMeEt → GaMe⁺ + C2H5 + 2 e⁻", "ωB97M-V": 8.97, "PBE0-D3(BJ)": 8.95, "r²SCAN-D4": 8.92, "B2GP-PLYP-D3(BJ)": 8.96, "CCSD(T)": 9.07}, {"member": "e⁻ + InMeEt → InMe⁺ + C2H5 + 2 e⁻", "ωB97M-V": 8.3, "PBE0-D3(BJ)": 8.17, "r²SCAN-D4": 8.1, "B2GP-PLYP-D3(BJ)": 8.14, "CCSD(T)": 8.26}, {"member": "e⁻ + SiMeEt → SiMe⁺ + C2H5 + 2 e⁻", "ωB97M-V": 9.83, "PBE0-D3(BJ)": 9.96, "r²SCAN-D4": 9.88, "B2GP-PLYP-D3(BJ)": 9.86, "CCSD(T)": 10.0}, {"member": "e⁻ + GeMeEt → GeMe⁺ + C2H5 + 2 e⁻", "ωB97M-V": 9.44, "PBE0-D3(BJ)": 9.49, "r²SCAN-D4": 9.46, "B2GP-PLYP-D3(BJ)": 9.5, "CCSD(T)": 9.6}, {"member": "e⁻ + SnMeEt → SnMe⁺ + C2H5 + 2 e⁻", "ωB97M-V": 8.88, "PBE0-D3(BJ)": 8.86, "r²SCAN-D4": 8.81, "B2GP-PLYP-D3(BJ)": 8.87, "CCSD(T)": 8.98}], "agreement": {"margin": 0.05, "all methods": {"on_each_member's_sign": {"agree": 8, "disagree": 0}, "on_each_pair's_order": {"agree": 28, "disagree": 0}}, "PBE0-D3(BJ) against ωB97M-V": {"on_each_member's_sign": {"agree": 8, "disagree": 0}, "on_each_pair's_order": {"agree": 28, "disagree": 0}, "mean_difference": 0.00875, "mean_absolute_difference_as_percent_of_the_mean_size": 0.8, "mean_absolute_difference_in_changes_between_members_as_percent_of_their_mean_size": 9.5}, "r²SCAN-D4 against ωB97M-V": {"on_each_member's_sign": {"agree": 8, "disagree": 0}, "on_each_pair's_order": {"agree": 28, "disagree": 0}, "mean_difference": -0.0538, "mean_absolute_difference_as_percent_of_the_mean_size": 0.8, "mean_absolute_difference_in_changes_between_members_as_percent_of_their_mean_size": 8.8}, "B2GP-PLYP-D3(BJ) against ωB97M-V": {"on_each_member's_sign": {"agree": 8, "disagree": 0}, "on_each_pair's_order": {"agree": 28, "disagree": 0}, "mean_difference": -0.0238, "mean_absolute_difference_as_percent_of_the_mean_size": 0.6, "mean_absolute_difference_in_changes_between_members_as_percent_of_their_mean_size": 7.6}, "CCSD(T) against ωB97M-V": {"on_each_member's_sign": {"agree": 8, "disagree": 0}, "on_each_pair's_order": {"agree": 28, "disagree": 0}, "mean_difference": 0.101, "mean_absolute_difference_as_percent_of_the_mean_size": 1.2, "mean_absolute_difference_in_changes_between_members_as_percent_of_their_mean_size": 7.5}}}, {"quantity": "the threshold at 0 K of dissociative attachment, with the electron on what remains, in eV", "methods_and_checks": ["A threshold is the least energy that an electron has to bring for the parts at rest, with no barrier or resonance calculated, and a negative one means that the step gives out energy. Single points in PySCF, in a triple-zeta basis with diffuse functions (quadruple zeta for CCSD(T)), on ωB97X-D3(BJ) structures, with a shared spin–orbit shift and, unless the value is vertical, zero-point energy. A member may never have been made. Each ion has the lowest form that any start reached. Other isomers weren't searched for, and may lie lower. Thresholds of attachment aren't checked against measurements."], "members": [{"member": "e⁻ + ZnMeEt → ZnMe⁻ + C2H5", "ωB97M-V": 2.08, "PBE0-D3(BJ)": 1.99, "r²SCAN-D4": 1.91, "B2GP-PLYP-D3(BJ)": 2.05, "CCSD(T)": 2.15}, {"member": "e⁻ + InMeEt → InMe⁻ + C2H5", "ωB97M-V": 0.79, "PBE0-D3(BJ)": 0.66, "r²SCAN-D4": 0.54, "B2GP-PLYP-D3(BJ)": 0.71, "CCSD(T)": 0.69}, {"member": "e⁻ + SiMeEt → SiMe⁻ + C2H5", "ωB97M-V": 2.34, "PBE0-D3(BJ)": 1.96, "r²SCAN-D4": 1.71, "B2GP-PLYP-D3(BJ)": 2.16, "CCSD(T)": 2.15}, {"member": "e⁻ + GeMeEt → GeMe⁻ + C2H5", "ωB97M-V": 1.84, "PBE0-D3(BJ)": 1.63, "r²SCAN-D4": 1.37, "B2GP-PLYP-D3(BJ)": 1.8, "CCSD(T)": 1.77}, {"member": "e⁻ + SnMeEt → SnMe⁻ + C2H5", "ωB97M-V": 1.33, "PBE0-D3(BJ)": 1.15, "r²SCAN-D4": 0.9, "B2GP-PLYP-D3(BJ)": 1.31, "CCSD(T)": 1.27}], "agreement": {"margin": 0.05, "all methods": {"on_each_member's_sign": {"agree": 5, "disagree": 0}, "on_each_pair's_order": {"agree": 9, "disagree": 1}}, "PBE0-D3(BJ) against ωB97M-V": {"on_each_member's_sign": {"agree": 5, "disagree": 0}, "on_each_pair's_order": {"agree": 9, "disagree": 0, "too_close_to_tell": 1}, "mean_difference": -0.198, "mean_absolute_difference_as_percent_of_the_mean_size": 11.8, "mean_absolute_difference_in_changes_between_members_as_percent_of_their_mean_size": 17.1}, "r²SCAN-D4 against ωB97M-V": {"on_each_member's_sign": {"agree": 5, "disagree": 0}, "on_each_pair's_order": {"agree": 9, "disagree": 1}, "mean_difference": -0.39, "mean_absolute_difference_as_percent_of_the_mean_size": 23.3, "mean_absolute_difference_in_changes_between_members_as_percent_of_their_mean_size": 29.6}, "B2GP-PLYP-D3(BJ) against ωB97M-V": {"on_each_member's_sign": {"agree": 5, "disagree": 0}, "on_each_pair's_order": {"agree": 10, "disagree": 0}, "mean_difference": -0.07, "mean_absolute_difference_as_percent_of_the_mean_size": 4.2, "mean_absolute_difference_in_changes_between_members_as_percent_of_their_mean_size": 9.6}, "CCSD(T) against ωB97M-V": {"on_each_member's_sign": {"agree": 5, "disagree": 0}, "on_each_pair's_order": {"agree": 9, "disagree": 0, "too_close_to_tell": 1}, "mean_difference": -0.07, "mean_absolute_difference_as_percent_of_the_mean_size": 5.8, "mean_absolute_difference_in_changes_between_members_as_percent_of_their_mean_size": 14.5}}}]}